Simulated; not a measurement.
{"formula": "C16H14Cu2I2N4S2", "space_group": "P2_1/c", "property": "relaxed structure and formation energy", "method": {"name": "r²SCAN+rVV10", "program": "dft", "known_error": "On molecular and organic crystals with hydrogen in our tests, none with a Hubbard U, it put 14 formation energies 0.1 eV per atom below their measured enthalpies, and made volumes 5% too small, on average. Its competing phases and elements may have used any of our builds. Put on one zero, their energies agreed within 0.13 meV per atom in nine of ten, but about one magnetic run in fifty ended in another state."}, "notes": ["The values with spin–orbit coupling rest on a further run, with no atom moved. All the others leave it out.", "The hull is built from a list of measured and predicted phases of these elements, in the same method. Most of those were relaxed by a learned potential and then loosely by DFT, which in a few left the potential's cell as it was.", "In our tests the cohesive energies of 22 transition metals missed by 0.4 eV per atom on average, and a compound carries its elements' errors in proportion.", "The formation energy leaves out zero-point energy, which matters with so much hydrogen.", "An organic compound can lie far above the hull and still keep, since its bonds change only over high barriers.", "The groups are judged by their atoms' distances, and leave out bonds to metals.", "A label such as C1 counts that element's sites, in the structure's order.", "The formation energy is relative to fcc Cu, graphite, N₂ molecules, H₂ molecules, orthorhombic S₈ and solid I₂.", "Our list of phases has no other structure of this formula, so none was compared.", "r²SCAN binds monovalent Cu in halides too weakly against divalent Cu and the metal, by 0.3 to 0.5 eV for each Cu atom in our tests against measurement. So it makes the real CuCl, CuBr and CuI unstable, and halides with less Cu too stable.", "r²SCAN+rVV10 puts Cu's and Ag's filled d levels too high, so such a compound's gap is typically 0.6 to 1.1 eV too narrow, and can close."], "structure": {"cell": {"a": 4.3, "b": 16.997, "c": 12.667, "beta": 93.12}, "sites": [["Cu", "4e", 0.2017, 0.0974, 0.4629], ["C", "4e", 0.089, 0.0221, 0.1027], ["C", "4e", 0.1124, 0.7487, 0.2578], ["C", "4e", 0.1209, 0.6312, 0.8515], ["C", "4e", 0.1231, 0.0387, 0.9157], ["C", "4e", 0.1413, 0.239, 0.5909], ["C", "4e", 0.2189, 0.6744, 0.7672], ["C", "4e", 0.2146, 0.0617, 0.0184], ["C", "4e", 0.4553, 0.1243, 0.0389], ["N", "4e", 0.0665, 0.1621, 0.578], ["N", "4e", 0.0639, 0.2159, 0.1706], ["H", "4e", 0.1717, 0.7115, 0.1922], ["H", "4e", 0.1549, 0.0402, 0.1829], ["H", "4e", 0.1889, 0.5704, 0.8641], ["H", "4e", 0.2213, 0.0677, 0.8489], ["H", "4e", 0.3681, 0.6486, 0.7105], ["H", "4e", 0.3359, 0.6108, 0.5029], ["H", "4e", 0.5222, 0.1293, 0.1228], ["S", "4e", 0.3595, 0.223, 0.9903], ["I", "4e", 0.335, 0.5538, 0.1326]], "relaxed_in": "r²SCAN+rVV10", "before_relaxation": {"source": "a measured one from the Crystallography Open Database", "space_group": "P2_1/c", "cell": {"a": 4.382, "b": 16.859, "c": 13.154, "beta": 93.38}, "sites": [["Cu", "4e", 0.1943, 0.0828, 0.4803], ["C", "4e", 0.0864, 0.0229, 0.0989], ["C", "4e", 0.0927, 0.7451, 0.2587], ["C", "4e", 0.1072, 0.6319, 0.8414], ["C", "4e", 0.1215, 0.0386, 0.9199], ["C", "4e", 0.1396, 0.2378, 0.5944], ["C", "4e", 0.1965, 0.6783, 0.762], ["C", "4e", 0.2098, 0.0621, 0.0184], ["C", "4e", 0.4452, 0.1258, 0.0384], ["N", "4e", 0.0675, 0.1604, 0.5866], ["N", "4e", 0.0715, 0.2143, 0.1697], ["H", "4e", 0.1394, 0.7134, 0.2039], ["H", "4e", 0.1423, 0.0377, 0.1656], ["H", "4e", 0.1702, 0.5792, 0.8452], ["H", "4e", 0.2028, 0.0646, 0.8653], ["H", "4e", 0.3211, 0.6585, 0.7131], ["H", "4e", 0.3701, 0.6098, 0.4933], ["H", "4e", 0.4935, 0.128, 0.1113], ["S", "4e", 0.347, 0.2257, 0.9948], ["I", "4e", 0.3424, 0.5545, 0.1239]]}}, "values": {"formation_energy_eV_per_atom": -0.001, "energy_above_hull_meV_per_atom": 251, "cohesive_energy_eV_per_atom": 4.81, "band_gap_eV": 1.5, "gap_is_direct": true, "least_direct_gap_eV": 1.5, "density_g_per_cm3": 2.54, "volume_Å3_per_atom": 11.55, "magnetic_order": "none", "formation_energy_with_spin_orbit_eV_per_atom": 0.001, "band_gap_with_spin_orbit_eV": 1.47, "least_direct_gap_with_spin_orbit_eV": 1.47, "covalent_groups_of_non_metals_per_formula_unit": {"C16H14N4S2": 1}, "dimensions_of_bonding": 1, "is_polar": false, "nearest_neighbours_Å": {"C–H": 1.08, "C–N": 1.33, "C–C": 1.38, "C–S": 1.75, "Cu–N": 1.94, "Cu–I": 2.5}, "neighbours": {"Cu": "1 N at 1.94 Å and 3 I (1 at 2.50, 1 at 2.65 and 1 at 3.38 Å) [CuNI₃, with angles of 88 to 144°]", "C1, C4 and C6": "1 H at 1.08 to 1.09 Å and 2 C at 1.38 to 1.40 Å (C–C–C 117 to 121°)", "C2 and C3": "1 H at 1.08 to 1.09 Å, 1 N at 1.34 Å and 1 C at 1.38 to 1.39 Å (N–C–C 122°)", "C5": "2 N at 1.33 and 1.35 Å (126° apart) and 1 S at 1.75 Å", "C7": "3 C (1 at 1.39, 1 at 1.40 and 1 at 1.50 Å)", "C8": "2 H at 1.09 Å (108° apart), 1 C at 1.50 Å and 1 S at 1.83 Å (C–C–S 117°)", "N1": "2 C at 1.34 and 1.35 Å (116° apart) and 1 Cu at 1.94 Å", "N2": "2 C at 1.33 and 1.34 Å (117° apart)", "H1, H2, H3, H4, H5, H6 and H7": "1 C at 1.08 to 1.09 Å", "S": "2 C at 1.75 and 1.83 Å (102° apart)", "I": "3 Cu (1 at 2.50, 1 at 2.65 and 1 at 3.38 Å, the nearest two 113° apart)"}, "shortest_distances_of_other_pairs_Å": {"Cu–C": 2.85, "Cu–S": 3.14, "Cu–Cu": 3.88}, "lowest_mixture_of_other_formulas": [{"formula": "C", "share_of_atoms": 0.4}, {"formula": "NH4I", "space_group": "P4/nmm", "share_of_atoms": 0.3, "formation_energy_eV_per_atom": -0.499, "structure_is_from": "the Materials Project"}, {"formula": "NH3", "space_group": "P2_13", "share_of_atoms": 0.2, "formation_energy_eV_per_atom": -0.365, "structure_is_from": "the Materials Project"}, {"formula": "CuS", "space_group": "R-3m", "share_of_atoms": 0.1, "formation_energy_eV_per_atom": -0.291, "structure_is_from": "our own calculations"}], "energy_above_that_mixture_meV_per_atom": 251}, "measured": ["Measured at an unlisted temperature: a = 4.382 Å, b = 16.859 Å, c = 13.154 Å and β = 93.38° (Peng et al., Inorganic chemistry, 2006; COD 4350231). The relaxed volume is 4.7% smaller. In the measured cell, the relaxed fractional coordinates put the farthest atom 0.34 Å from its measured place."], "notes_on_the_results": {"notes": ["DFT reaches this structure both by itself and after a learned potential has taken the relaxation's first steps. No distortion of lower symmetry was looked for, except any that an order of spins or orbitals brings, so the crystal may be unstable against one.", "Through its 1 N and 3 I, Cu shares edges with 2 Cu, and corners with 2 Cu (Cu–I–Cu 113°). That count leaves out C and S.", "The strongest bonds, judged by their lengths, form chains, and the shortest contact between those is H–H at 2.39 Å. Between atoms other than H it is Cu–I at 3.38 Å.", "The CuS in the mixture lies 8 meV per atom below a measured form, which is in space group P6_3/mmc (COD 9009723).", "No moments survive from a start with parallel spins.", "The band gap is direct, at Γ."]}, "run_times": {"relaxation_and_ground_state": ["The learned potential PET-MAD, first guess at the structure, which DFT may not use (80 atoms): 38 s on 4 vCPUs (AMD EPYC).", "r²SCAN+rVV10 single point, 3 runs (80 atoms): from 11 s (8 k-points) to 22 s (12 k-points, spin-polarised) on 16 vCPUs (AMD EPYC), summing to 55 s.", "r²SCAN+rVV10 relaxation, 5 runs (80 atoms): from 17 s (12 k-points, 2 steps) to 89 s (12 k-points, 19 steps) on 16 vCPUs (AMD EPYC), summing to 3.3 min.", "r²SCAN+rVV10 single point with band energies, 2 runs (80 atoms, 12 k-points): 14 s (bands at 5 k-points) and 32 s (bands at 42 k-points) on 16 vCPUs (AMD EPYC).", "r²SCAN+rVV10+SOC single point with band energies (80 atoms, 8 k-points, bands at 12 k-points): 56 s on 16 vCPUs (AMD EPYC).", "Together these used 97 vCPU-minutes."]}}